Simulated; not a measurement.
{"formula": "HfTi4Al", "space_group": "Cmmm", "property": "orbital make-up of the electronic states", "method": {"name": "r²SCAN, with Löwdin's projections of the states", "program": "our DFT code", "known_error": "In our tests on 61 crystals, our DFT code and VASP agreed within 0.05 eV on a centre and 1 point on a share nine times in ten, but another choice of orbitals often changes a share by 10 to 60% of itself, and typically moves a centre by 0.1 eV, or by 0.3 for an early metal's d and 0.7 for a metal's p."}, "notes": ["Our DFT code projects the states on free atoms' orbitals, made orthogonal by Löwdin's method, and our own script averages over energy, so counts and shares are approximate.", "A shell's centre is the mean energy of the middle 80% of its filled states, over all its element's atoms, and its marks are the means around their 10% and 90% points. Its count includes its share of the bonds, so a formally empty shell has one too.", "Energies are from the Fermi level, and states are counted down to −17 eV. A shell may have gaps between its marks, so its centre is a mean and needn't be a level. Weight in a distant band can pull a mark far out, and the centre too.", "Densities of states are of both spins, and are converged to about 5%, except beside narrow peaks and in dips. Those at the Fermi level are averaged over about 0.1 eV, so beside a steep edge they take in its tail.", "The rest of the states lies in shells that aren't named, such as most elements' outer s, or in no orbital, as between the atoms. Most metals' empty p shells aren't projected on, so their neighbours' counts and shares take in part of that weight.", "These states are calculated without spin–orbit coupling, which would split Hf 5d."], "caution": "The crystal's structure or ground state is in some doubt; see the notes after the results.", "values": {"filled_shells": {"Hf 5d": {"electrons_per_atom": 3.3, "centre_eV": -1.71, "lower_mark_eV": -4.1, "upper_mark_eV": -0.3}, "Ti 3d": {"electrons_per_atom": 2.9, "centre_eV": -1.28, "lower_mark_eV": -2.8, "upper_mark_eV": -0.3}, "Al 3p": {"electrons_per_atom": 2.6, "centre_eV": -2.52, "lower_mark_eV": -4.6, "upper_mark_eV": -0.8}}, "states_at_the_fermi_level_per_eV_per_atom": 1.19, "mean_states_per_eV_per_atom_in_ranges_from_the_fermi_level": {"−1.5 to 0 eV": 1.15, "−0.3 to 0 eV": 0.94, "0 to 0.3 eV": 1.25, "0 to 1.5 eV": 1.29}, "shares_at_the_fermi_level_percent": {"Ti 3d": 73, "Hf 5d": 15, "Al 3p": 3, "the rest": 9}, "states_at_the_fermi_level_per_eV_per_atom_of_its_element": {"Hf 5d": 1.07, "Ti 3d": 1.31, "Al 3p": 0.2}}, "structure": {"cell": {"a": 4.161, "b": 12.388, "c": 4.125}, "sites": [["Hf", "2a", 0, 0, 0], ["Ti", "4i", 0, 0.3297, 0], ["Ti", "4j", 0, 0.1676, 0.5], ["Al", "2c", 0.5, 0, 0.5]], "relaxed_in": "r²SCAN", "starting_structure": "a calculated one from the Alexandria database"}, "ground_state": {"method": "r²SCAN", "program": "our DFT code", "energy_above_hull_meV_per_atom": 68, "magnetic_order": "antiferromagnetic", "kind_of_order_is_decided_in_this_method": false}, "notes_on_the_results": {"notes": ["Within 1.5 eV of the Fermi level the density of states, per eV and atom and averaged over about 0.1 eV, is highest (1.57) at +0.70 eV. Within 1.5 eV of the Fermi level it is lowest (0.84) at −0.25 eV.", "The remaining notes are on the crystal's structure and ground state.", "The magnetic order is undecided, since the lowest states are too close to rank with confidence. DFT often gives a metal weak moments that the real one lacks, so this one's may not be real."]}, "run_times": {"this_property": ["Our DFT code, r²SCAN single point with density of states (6 atoms, 9×9×9 k-mesh, 4,624-point k-mesh for the density of states, spin-polarised): 2.1 min on 16 vCPUs (AMD EPYC)."]}}